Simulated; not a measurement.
{"material": "amorphous Si₆₁Al₁₅Mg₁₃B₁₁ oxynitride with 46% N", "nominal_atomic_percent": {"Al": 6.21, "B": 4.56, "Mg": 5.38, "N": 26.95, "O": 31.64, "Si": 25.26}, "how_its_cells_were_made": "The learned potential PET-MAD-S 1.6 cooled 6 melts of about 99 atoms (starting temperature 4100 to 4300 K) at 110 to 120 K/ps, with its pressure corrected to DFT's, to 45% of their starting temperature, and then to 300 K in a few ps. VASP, in r²SCAN+rVV10 without spin, then relaxed each glass's atoms and volume at 0 K. Springs kept the hot anions from pairing. So fast a quench leaves more disorder than a real glass has, and the composition may really crystallise or unmix.", "caution": "Some of these results are doubtful; see the notes after them.", "cells": 6, "density": {"method": "The volume that VASP's r²SCAN+rVV10 gave after the learned potential's quench.", "known_error": "It was 4% from the measured density (root mean square) in 45 oxide glasses and dense films.", "g_per_cm3": 2.72}, "thermal_conductivity": {"method": "Calculated by the harmonic theory of Allen and Feldman, in r²SCAN+rVV10 without spin, by our plane-wave PAW DFT code. That relaxed each cell's atoms again at its volume, to 0.003 eV/Å, and found its force constants by perturbation theory, at 500 eV and Γ. They were interpolated to 4×4×4 wavevectors, with the long-ranged forces of the Born charges. A mode's diffusivity sums its couplings to the others by the heat flux, and we gave that sum's delta function a Gaussian's standard deviation of 1.6 to 1.7 meV, which is four spacings of the lower half of the modes. The modes have Bose–Einstein statistics, and the structure is frozen at every temperature. Anharmonicity, the long free paths of sound waves, any electrons' heat and a film's interfaces are left out.", "known_error": "It usually reads low, and it failed its check on films. For about 55 bulk oxide glasses at room temperature, it gave a median 0.8 of the measured value, and 0.65 to 1.1 for eight in ten. About a quarter of those were measured as diffusivities, which we multiplied by our own heat capacities. For 19 oxide and nitride films the median was 0.8 too, but that range was 0.5 to 1.6, and it predicted the changes between one laboratory's films no better than assuming none. In–Zn and In–Ga–Zn oxides read 0.45 to 0.75, and no oxide of Hf or Zr could be checked. Other temperatures are nearly unchecked, and the cold values can be much lower still, as Si₃N₄'s was at 100 K.", "numerical_tests": "In tests on three to fourteen oxide cells each, other k-points, a higher cutoff or HSE06 moved the value at 300 K by under 2%. Twice the atoms moved Al₂O₃'s by 2%, and SiO₂'s by −1 ± 8%. VASP's force constants, with our own sum, agreed within 3% in two cells.", "cautions": ["Some of these results are doubtful; see the notes after them."], "at_300_k_w_per_m_k": 1.11, "its_standard_error_over_the_cells": 0.02, "by_cell_at_300_k_w_per_m_k": {"1": 1.09, "2": 1.18, "3": 1.13, "4": 1.12, "5": 1.11, "6": 1.02}, "thermal_diffusivity_at_300_k_mm2_per_s": 0.544, "by_temperature_w_per_m_k": {"100 K": 0.451, "150 K": 0.694, "200 K": 0.875, "250 K": 1.01, "300 K": 1.11, "400 K": 1.24, "500 K": 1.33, "600 K": 1.38}, "notes_on_the_results": {"cautions": ["In cells 2, 5 and 6, halving or doubling the Gaussian changes the value at 100 K by 10 to 11%."]}}, "minimum_thermal_conductivity": {"method": "Cahill and Pohl's formula, for comparison, with the speeds of sound from Voigt's averages of VASP's r²SCAN+rVV10 elastic constants. For those a learned potential proposed how the ions follow a strain.", "known_error": "For about 75 oxides and nitrides, the value at 300 K was a median 1.0 times the measured one, and 0.7 to 1.6 for eight in ten. Such cells' Young's moduli average about a fifth under the measured ones, so the speeds are probably a tenth low.", "longitudinal_and_transverse_speeds_km_per_s": [8.06, 4.66], "at_300_k_w_per_m_k": 1.4, "at_high_temperature_w_per_m_k": 1.9}, "thermodynamics": {"method": "Our harmonic sums over the same r²SCAN+rVV10 modes of our DFT code, at constant volume.", "known_error": "They weren't checked against measurements. They leave out anharmonicity, expansion, the glass transition and the configurational entropy.", "heat_capacity_j_per_g_k": {"100 K": 0.22, "150 K": 0.382, "200 K": 0.525, "250 K": 0.648, "300 K": 0.751, "400 K": 0.904, "500 K": 1.01, "600 K": 1.07}, "vibrational_entropy_at_300_k_j_per_k_and_mole_of_atoms": 12.1, "zero_point_energy_mev_per_atom": 105.0}, "vibrations": {"method": "Our sums over the same harmonic r²SCAN+rVV10 modes and Allen–Feldman diffusivities of our DFT code, with the cells pooled. A participation ratio is 1 where all atoms share a mode's energy equally.", "known_error": "They weren't checked against measurements. In four cells of various glasses, VASP's wavenumbers agreed within about 5 cm⁻¹ (root mean square). So small a cell describes the lowest band poorly, and overstates a localised mode's participation ratio.", "columns": ["per cent of the modes", "their mean diffusivity in mm²/s", "per cent of the conductivity at 300 K", "their mean participation ratio at Γ", "per cent of the infrared intensity at Γ, by the Born charges of every cell"], "by_wavenumber_per_cm": {"0 to 100": [2.5, 1.258, 9.7, 0.25, 0.2], "100 to 200": [10.1, 0.758, 23.1, 0.41, 1.1], "200 to 300": [12.6, 0.647, 22.8, 0.45, 2.0], "300 to 400": [13.1, 0.565, 18.6, 0.47, 4.3], "400 to 500": [11.4, 0.456, 11.4, 0.46, 7.4], "500 to 600": [8.5, 0.364, 5.7, 0.4, 6.1], "600 to 700": [8.1, 0.294, 3.5, 0.34, 7.8], "700 to 800": [8.1, 0.222, 2.1, 0.28, 11.8], "800 to 900": [6.6, 0.191, 1.2, 0.2, 14.0], "900 to 1000": [6.1, 0.197, 0.9, 0.16, 16.5], "1000 to 1100": [6.2, 0.223, 0.7, 0.16, 13.6], "1100 to 1200": [4.0, 0.209, 0.3, 0.1, 7.1], "1200 to 1300": [1.2, 0.148, 0.1, 0.05, 3.2], "1300 to 1400": [0.9, 0.074, 0.0, 0.04, 2.9], "1400 to 1500": [0.3, 0.083, 0.0, 0.03, 1.2], "1500 to 1600": [0.1, 0.013, 0.0, 0.02, 0.2], "1900 to 2000": [0.1, 0.022, 0.0, 0.02, 0.3], "2000 to 2100": [0.1, 0.028, 0.0, 0.02, 0.4]}}, "dielectric_response": {"method": "Perturbation theory in r²SCAN+rVV10 by our DFT code, on a shifted 2×2×2 mesh, with the ions' part from the harmonic modes at Γ. One soft mode can dominate that part in a cell, so these are medians over every cell.", "known_error": "These weren't themselves checked against measurements. In 356 oxide cells both constants were a median 2% above those of a method in VASP, whose static constant erred by about 25% against measured oxides. That one was 1.6 to 1.8 times too high for five of nine films with much La or Zr, and only 0.4 to 0.6 of the four highest measured constants, those of Nb₂O₅, SrTa₂O₆, LaLuO₃ and a bismuth borate.", "electronic_dielectric_constant": 3.06, "static_dielectric_constant": 7.13, "mean_born_charges_e": {"Al": 2.71, "B": 2.03, "Mg": 2.08, "N": -2.17, "O": -1.87, "Si": 3.18}}, "notes_on_the_results": {"caution": ["In these cells, as last relaxed in r²SCAN+rVV10 by our DFT code, boron has only two neighbours within 2 Å at 2 of 27 sites. The learned potential's fast quench often leaves such atoms, which a real glass needn't have. In r²SCAN+rVV10, cells with them typically have a harmonic mode at 1,800 to 2,100 cm⁻¹, which cells without them lack."]}, "run_times": ["r²SCAN+rVV10 relaxation, perturbation theory with a field and Allen–Feldman sums in our DFT code, 6 runs (97 to 101 atoms): 331 to 425 s each on 16 vCPUs (AMD EPYC)."]}